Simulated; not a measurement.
{"material": "amorphous SiO₂/largely crystalline HfO₂ with an oxide layer of 50% Rb and 50% Zr", "family": "dipole layers between amorphous silica and largely crystalline hafnia", "design": {"dopant": "Rb", "codopant": "Zr", "share": 50}, "added_cations_1e14_per_cm2": {"Rb": 3.63, "Zr": 3.63}, "method": "Learned potentials made this structure. NEP89 quenched the two films, and PET-MAD relaxed them, and then, with every mass set to 25 u, melted the middle of the stack at 5000 K, held it at 3200 K for 4.5 ps, cooled it to 1400 K in 9 ps and then to 100 K, and relaxed it. r²SCAN at 500 eV (PAW, Γ point, dipole correction) then relaxed it for up to 12 steps, towards 0.12 eV/Å. Atoms tagged 0 stayed where the potentials put them, and those tagged 2 moved as one body. The undoped stacks' and crystalline oxides' values were calculated beforehand in the DFT code, with the same PAW files. A threshold shift is the vacuum step of a blank, which is the same stack with a layer of HfO₂, less this stack's.", "check_against_measurements": "This method missed its check: for six elements, differences between mean shifts were 0.32 V off, where 0.25 was allowed and predicting no change gives 0.44. That supports a large change's direction, and not its size. The other quantities are unchecked. No measured shift was compared for Rb. No measured shift was compared for Zr.", "limits": "There is no silicon channel, gate metal or fixed charge, and the layer was put at the interface by hand. The potentials have no explicit long-range electrostatics. PET-MAD's energies favour large dipoles more than r²SCAN's do, so it probably exaggerates differences between layers. The slab's free faces can set its gap. The melt's height is fixed by an assumed volume for each oxide, which the added thickness mostly repeats.", "note": "This is one small glass. Its step scatters from glass to glass by 0.6 to 1.2 V, depending on the layer, so only the mean of many is a prediction. A state's shares are as the DFT code divides it among the atoms, and another division would give other shares.", "zero_of_the_shifts": "The blank only adds HfO₂ to HfO₂, which should shift nothing, yet its vacuum step lies 0.26 ± 0.05 V from that of the stack with no layer, for an unknown cause. So the zero of these shifts is unsure by about that much, and those from the blank were mostly more negative than the measured ones.", "threshold_shift_of_all_cells_V": {"mean": -1.13, "standard_error": 0.084, "cells": 127, "mean_from_the_stack_with_no_layer": -0.869}, "r2SCAN": {"vacuum_step_hafnia_less_silica_eV": -0.371, "slab_gap_eV": 3.791, "highest_filled_state_shares": {"Si": 0.0, "O": 0.96, "Hf": 0.04, "Zr": 0.0, "Rb": 0.0}, "lowest_empty_state_shares": {"Si": 0.01, "O": 0.42, "Hf": 0.52, "Zr": 0.02, "Rb": 0.03}, "threshold_shift_V": -1.23, "largest_force_left_eV_per_angstrom": 0.09, "dopants": {"Rb": {"effective_coordination_number": 4.63, "oxygen_bond_angstrom": 2.902, "share_of_its_oxygens_on_Si": 0.56, "share_of_its_oxygens_on_Hf": 0.56}, "Zr": {"effective_coordination_number": 5.09, "oxygen_bond_angstrom": 2.066, "share_of_its_oxygens_on_Si": 0.37, "share_of_its_oxygens_on_Hf": 0.74}}, "Si_O_Si_bridges": 43, "oxygens_on_one_Si": 10, "O_O_bonds": 0}, "structure_from_the_learned_potentials": {"cell_angstrom": [10.5, 10.5, 29.0], "elements": "Si Si Si Si O Si O O O O O O O O Si O Si O O O O Si Si O Si O Si Si O Si O Si O O Si O O Si Si O Si O O O Si O Si O O O O O O O O Si O O O Si O O O O O O Si O O O Si O O O O Hf Hf Hf O O Hf O Hf O Hf O O Hf O O Hf Hf O O Hf Hf O O Hf Hf O O O O Hf O O Hf O Hf O O Hf O O O O O O O Hf O O O O Hf Hf O O O O O Hf Hf O O O O O O O O Hf Hf O Zr O O Rb Zr Zr O O O O O Rb Rb O O Zr Rb", "tags": "101101010100101010011001100100000010100100011100110111110010110101011110122222222111122111122121111111221112212121212212111211212211122212122222111111111111111111", "positions_angstrom": [[5.499, 1.181, 10.819], [0.029, 0.477, 6.057], [3.024, 0.802, 12.385], [1.352, 1.099, 9.705], [0.359, 4.674, 5.418], [9.593, 2.771, 10.874], [9.82, 3.483, 7.44], [9.664, 3.793, 12.105], [0.684, 6.24, 7.628], [6.85, 0.493, 11.454], [0.181, 1.954, 5.406], [3.672, 9.9, 7.709], [10.077, 7.508, 9.883], [10.15, 7.222, 5.429], [4.671, 3.81, 9.349], [7.643, 7.976, 5.507], [10.304, 6.153, 8.98], [6.54, 6.491, 7.305], [8.519, 3.264, 5.137], [5.071, 0.104, 9.704], [1.146, 8.214, 11.814], [5.299, 6.483, 8.317], [2.772, 0.63, 7.108], [2.207, 1.818, 13.364], [8.363, 0.035, 11.065], [7.267, 3.893, 7.359], [9.726, 9.904, 8.578], [5.87, 5.2, 16.268], [4.418, 3.445, 7.808], [9.18, 8.419, 5.934], [9.658, 9.838, 5.258], [4.358, 3.107, 6.238], [4.987, 6.878, 5.226], [2.139, 1.494, 8.336], [2.065, 4.996, 10.541], [1.559, 10.446, 6.266], [3.498, 7.336, 12.514], [0.732, 6.16, 5.998], [6.57, 6.749, 5.717], [5.216, 7.995, 8.946], [3.713, 6.039, 5.889], [9.44, 8.628, 7.552], [3.912, 6.239, 7.493], [5.562, 2.663, 10.102], [4.28, 9.325, 9.115], [2.591, 6.496, 10.231], [8.556, 4.02, 8.314], [9.779, 0.637, 7.502], [4.524, 1.426, 12.089], [9.521, 6.774, 12.407], [2.232, 6.563, 5.496], [0.444, 2.374, 10.068], [5.425, 5.28, 9.422], [9.019, 9.206, 11.777], [8.499, 3.212, 9.723], [10.065, 7.963, 11.464], [7.074, 5.351, 5.066], [8.817, 5.601, 8.637], [1.812, 4.773, 12.108], [9.993, 3.36, 5.829], [0.58, 5.015, 9.854], [3.216, 9.854, 13.003], [3.708, 4.437, 5.541], [0.549, 10.161, 9.484], [3.584, 1.677, 6.149], [3.206, 3.946, 10.053], [7.146, 3.866, 5.735], [2.327, 0.844, 10.932], [3.175, 8.929, 10.217], [8.415, 10.161, 9.492], [2.647, 7.784, 11.225], [5.812, 2.971, 5.504], [7.863, 4.569, 19.818], [0.696, 6.627, 23.881], [7.699, 6.627, 23.874], [4.199, 0.008, 22.403], [5.948, 2.673, 23.504], [7.698, 0.01, 22.405], [5.948, 4.143, 22.111], [9.45, 6.672, 21.918], [9.447, 2.672, 23.51], [5.267, 9.447, 17.617], [4.396, 7.618, 17.117], [1.122, 3.045, 18.721], [2.007, 1.451, 15.294], [5.949, 6.671, 21.918], [9.449, 4.144, 22.12], [2.205, 6.371, 19.7], [0.958, 8.077, 19.935], [2.408, 8.019, 16.505], [5.939, 9.437, 19.666], [7.699, 5.258, 22.401], [7.694, 3.82, 23.931], [4.194, 10.183, 20.317], [0.699, 5.26, 22.406], [9.87, 4.216, 19.231], [4.452, 2.609, 18.078], [6.213, 0.91, 19.036], [0.442, 6.003, 16.233], [5.004, 0.936, 17.174], [0.603, 0.094, 20.264], [1.425, 6.529, 14.43], [2.445, 1.424, 21.921], [2.447, 9.396, 22.12], [0.27, 1.22, 18.476], [2.32, 3.239, 16.119], [8.777, 7.407, 18.984], [0.696, 0.01, 22.407], [5.95, 1.42, 21.921], [2.985, 3.952, 17.896], [2.444, 6.674, 21.923], [10.088, 7.756, 16.285], [4.198, 5.259, 22.402], [4.542, 8.014, 15.155], [4.2, 6.625, 23.876], [3.571, 4.969, 19.674], [9.447, 9.395, 22.115], [4.199, 3.818, 23.929], [0.334, 1.056, 16.468], [5.949, 9.392, 22.114], [7.026, 2.609, 18.494], [9.474, 5.2, 17.634], [9.011, 2.315, 18.728], [0.698, 1.378, 23.881], [10.093, 4.73, 14.931], [9.57, 8.9, 19.905], [2.448, 2.672, 23.507], [7.779, 9.791, 20.322], [7.697, 9.069, 23.931], [0.695, 9.07, 23.932], [3.804, 0.798, 15.649], [6.744, 1.732, 16.688], [2.381, 9.547, 19.786], [2.447, 7.923, 23.508], [4.199, 9.067, 23.93], [0.698, 3.82, 23.934], [5.974, 7.47, 19.128], [7.698, 1.378, 23.88], [3.336, 7.929, 18.97], [4.197, 1.376, 23.876], [2.448, 4.145, 22.118], [9.448, 1.423, 21.924], [5.948, 7.921, 23.504], [9.447, 7.922, 23.504], [1.72, 5.664, 17.815], [0.817, 9.287, 16.663], [9.793, 9.865, 18.147], [2.052, 10.489, 18.076], [8.129, 2.802, 14.447], [7.371, 6.172, 18.56], [0.166, 5.294, 13.141], [1.4, 9.841, 14.872], [4.3, 5.421, 16.821], [6.631, 4.366, 17.482], [6.137, 4.744, 14.802], [0.599, 5.304, 20.322], [6.31, 6.912, 12.873], [3.872, 4.064, 13.635], [6.448, 6.718, 16.672], [9.19, 1.328, 11.544], [2.775, 8.276, 14.259], [7.741, 9.193, 16.018]]}, "structure_after_r2SCAN": {"cell_angstrom": [10.5, 10.5, 29.0], "elements": "Si Si Si Si O Si O O O O O O O O Si O Si O O O O Si Si O Si O Si Si O Si O Si O O Si O O Si Si O Si O O O Si O Si O O O O O O O O Si O O O Si O O O O O O Si O O O Si O O O O Hf Hf Hf O O Hf O Hf O Hf O O Hf O O Hf Hf O O Hf Hf O O Hf Hf O O O O Hf O O Hf O Hf O O Hf O O O O O O O Hf O O O O Hf Hf O O O O O Hf Hf O O O O O O O O Hf Hf O Zr O O Rb Zr Zr O O O O O Rb Rb O O Zr Rb", "tags": "101101010100101010011001100100000010100100011100110111110010110101011110122222222111122111122121111111221112212121212212111211212211122212122222111111111111111111", "positions_angstrom": [[5.505, 1.169, 10.823], [0.029, 0.477, 6.057], [3.031, 0.753, 12.389], [1.357, 1.096, 9.71], [0.359, 4.674, 5.418], [9.598, 2.773, 10.866], [9.82, 3.483, 7.44], [9.671, 3.802, 12.084], [0.684, 6.24, 7.628], [6.861, 0.484, 11.451], [0.181, 1.954, 5.406], [3.672, 9.9, 7.709], [10.068, 7.503, 9.885], [10.15, 7.222, 5.429], [4.674, 3.804, 9.348], [7.643, 7.976, 5.507], [10.304, 6.151, 8.982], [6.54, 6.491, 7.305], [8.519, 3.264, 5.137], [5.084, 0.094, 9.704], [1.163, 8.19, 11.794], [5.299, 6.483, 8.317], [2.772, 0.63, 7.108], [2.221, 1.747, 13.393], [8.375, 0.036, 11.061], [7.267, 3.893, 7.359], [9.726, 9.904, 8.578], [5.917, 5.085, 16.269], [4.418, 3.445, 7.808], [9.18, 8.419, 5.934], [9.658, 9.838, 5.258], [4.358, 3.107, 6.238], [4.987, 6.878, 5.226], [2.139, 1.494, 8.336], [2.074, 4.991, 10.528], [1.559, 10.446, 6.266], [3.529, 7.297, 12.491], [0.732, 6.16, 5.998], [6.57, 6.749, 5.717], [5.226, 7.997, 8.938], [3.713, 6.039, 5.889], [9.44, 8.628, 7.552], [3.912, 6.239, 7.493], [5.557, 2.656, 10.11], [4.285, 9.323, 9.112], [2.599, 6.49, 10.214], [8.556, 4.02, 8.314], [9.779, 0.637, 7.502], [4.531, 1.383, 12.096], [9.534, 6.783, 12.428], [2.232, 6.563, 5.496], [0.448, 2.372, 10.061], [5.432, 5.272, 9.414], [9.056, 9.219, 11.769], [8.497, 3.207, 9.718], [10.079, 7.955, 11.469], [7.074, 5.351, 5.066], [8.817, 5.601, 8.637], [1.837, 4.751, 12.09], [9.993, 3.36, 5.829], [0.584, 5.016, 9.85], [3.217, 9.791, 12.971], [3.708, 4.437, 5.541], [0.549, 10.161, 9.48], [3.584, 1.677, 6.149], [3.206, 3.94, 10.032], [7.146, 3.866, 5.735], [2.333, 0.837, 10.933], [3.177, 8.921, 10.203], [8.415, 10.163, 9.488], [2.669, 7.771, 11.217], [5.812, 2.971, 5.504], [7.921, 4.404, 19.774], [0.738, 6.425, 23.9], [7.741, 6.424, 23.892], [4.241, -0.194, 22.422], [5.99, 2.47, 23.522], [7.74, -0.192, 22.424], [5.99, 3.941, 22.13], [9.492, 6.469, 21.937], [9.489, 2.47, 23.529], [5.309, 9.324, 17.625], [4.439, 7.499, 17.133], [1.195, 2.885, 18.727], [2.053, 1.353, 15.325], [5.991, 6.468, 21.937], [9.491, 3.941, 22.138], [2.255, 6.216, 19.738], [1.006, 7.917, 19.964], [2.444, 7.861, 16.512], [5.99, 9.314, 19.681], [7.741, 5.056, 22.419], [7.736, 3.618, 23.95], [4.24, 10.023, 20.332], [0.74, 5.058, 22.425], [9.942, 4.081, 19.193], [4.56, 2.507, 18.089], [6.275, 0.783, 19.043], [0.54, 5.893, 16.241], [5.074, 0.815, 17.187], [0.641, -0.07, 20.274], [1.496, 6.453, 14.404], [2.487, 1.221, 21.94], [2.489, 9.194, 22.138], [0.304, 1.071, 18.51], [2.367, 3.144, 16.133], [8.832, 7.247, 18.99], [0.738, -0.192, 22.425], [5.992, 1.218, 21.939], [3.044, 3.806, 17.942], [2.486, 6.472, 21.941], [10.162, 7.626, 16.279], [4.24, 5.056, 22.421], [4.587, 7.923, 15.16], [4.242, 6.423, 23.895], [3.624, 4.816, 19.703], [9.489, 9.192, 22.133], [4.241, 3.615, 23.948], [0.399, 0.924, 16.501], [5.991, 9.19, 22.133], [7.078, 2.494, 18.501], [9.566, 5.068, 17.6], [9.068, 2.178, 18.716], [0.74, 1.175, 23.9], [10.171, 4.66, 14.902], [9.621, 8.735, 19.926], [2.49, 2.47, 23.525], [7.835, 9.63, 20.329], [7.739, 8.866, 23.95], [0.737, 8.868, 23.95], [3.842, 0.699, 15.681], [6.81, 1.596, 16.688], [2.429, 9.394, 19.81], [2.489, 7.72, 23.526], [4.241, 8.865, 23.949], [0.74, 3.618, 23.952], [6.02, 7.348, 19.129], [7.74, 1.175, 23.899], [3.372, 7.778, 18.976], [4.239, 1.173, 23.894], [2.49, 3.942, 22.136], [9.489, 1.221, 21.943], [5.99, 7.718, 23.522], [9.489, 7.719, 23.523], [1.782, 5.518, 17.846], [0.877, 9.166, 16.684], [9.854, 9.704, 18.156], [2.106, 10.334, 18.1], [8.197, 2.735, 14.504], [7.408, 6.041, 18.562], [0.198, 5.285, 13.13], [1.47, 9.733, 14.893], [4.356, 5.297, 16.834], [6.708, 4.243, 17.45], [6.171, 4.638, 14.794], [0.649, 5.127, 20.334], [6.342, 6.854, 12.981], [3.839, 4.056, 13.69], [6.496, 6.6, 16.673], [9.199, 1.329, 11.535], [2.832, 8.196, 14.265], [7.823, 9.083, 16.101]]}, "run_times": ["melt and quench of 2 cells with the learned potential PET-MAD, 64 runs (162 atoms): 2,123 to 4,220 s each on 4 vCPUs (AMD EPYC, Intel Xeon).", "r²SCAN relaxation, 127 runs (162 atoms): 100 to 1,238 s each on 16 vCPUs (AMD EPYC, Intel Xeon).", "HSE06 single point, 4 runs (162 atoms): 411 to 592 s each on 16 vCPUs (AMD EPYC)."]}